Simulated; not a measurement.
{"formula": "ZrAu2Zn", "space_group": "Fm-3m", "property": "orbital make-up of the electronic states", "method": {"name": "r²SCAN, with Löwdin's projections of the states", "program": "our DFT code", "known_error": "In our tests on 61 crystals, our DFT code and VASP agreed within 0.05 eV on a centre and 1 point on a share nine times in ten, but another choice of orbitals often changes a share by 10 to 60% of itself, and typically moves a centre by 0.1 eV, or by 0.3 for an early metal's d and 0.7 for a metal's p."}, "notes": ["Our DFT code projects the states on free atoms' orbitals, made orthogonal by Löwdin's method, and our own script averages over energy, so counts and shares are approximate.", "A shell's centre is the mean energy of the middle 80% of its filled states, over all its element's atoms, and its marks are the means around their 10% and 90% points. Its count includes its share of the bonds, so a formally empty shell has one too.", "In our tests against measurement (in arXiv:1505.05245 and arXiv:2007.11150), r²SCAN put the d states of Zn and Cd 1.6 to 3.2 eV too high.", "Energies are from the Fermi level, and states are counted down to −12 eV, or −17 for Zr 4d and Zn 3d. A shell may have gaps between its marks, so its centre is a mean and needn't be a level. Weight in a distant band can pull a mark far out, and the centre too.", "Densities of states are of both spins, and are converged to about 5%, except beside narrow peaks and in dips. Those at the Fermi level are averaged over about 0.1 eV, so beside a steep edge they take in its tail.", "The rest of the states lies in shells that aren't named, such as most elements' outer s, or in no orbital, as between the atoms. Most metals' empty p shells aren't projected on, so their neighbours' counts and shares take in part of that weight.", "These states are calculated without spin–orbit coupling, which would split Au 5d."], "structure": {"cell": {"a": 6.577}, "sites": [["Zr", "4a", 0, 0, 0], ["Au", "8c", 0.25, 0.25, 0.25], ["Zn", "4b", 0.5, 0.5, 0.5]], "relaxed_in": "r²SCAN", "starting_structure": "a calculated one from the Materials Project"}, "values": {"filled_shells": {"Zr 4d": {"electrons_per_atom": 3.4, "centre_eV": -2.74, "lower_mark_eV": -6.5, "upper_mark_eV": -0.3}, "Au 5d": {"electrons_per_atom": 9.6, "centre_eV": -5.15, "lower_mark_eV": -6.5, "upper_mark_eV": -3.8}, "Zn 3d": {"electrons_per_atom": 10.0, "centre_eV": -7.54, "lower_mark_eV": -7.7, "upper_mark_eV": -6.7}}, "states_at_the_fermi_level_per_eV_per_atom": 0.38, "mean_states_per_eV_per_atom_in_ranges_from_the_fermi_level": {"−1.5 to 0 eV": 0.47, "−0.3 to 0 eV": 0.52, "0 to 0.3 eV": 0.31, "0 to 1.5 eV": 0.35}, "shares_at_the_fermi_level_percent": {"Zr 4d": 59, "Au 5d": 12, "the rest": 28}, "states_at_the_fermi_level_per_eV_per_atom_of_its_element": {"Zr 4d": 0.9, "Au 5d": 0.093, "Zn 3d": 0.005}}, "ground_state": {"method": "r²SCAN", "program": "our DFT code", "energy_above_hull_meV_per_atom": 0, "magnetic_order": "none"}, "notes_on_the_results": {"notes": ["Within 1.5 eV of the Fermi level the density of states, per eV and atom and averaged over about 0.1 eV, is highest (0.81) at the upper end of that range. Within 1.5 eV of the Fermi level it is lowest (0.24) at +0.50 eV."]}, "run_times": {"this_property": ["Our DFT code, r²SCAN single point with density of states (4 atoms, 9×9×9 k-mesh, 17×17×17 k-mesh for the density of states): 10 s on 4 vCPUs (AMD EPYC)."]}}